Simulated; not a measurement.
{"formula": "TlSbF6", "space_group": "R-3m", "property": "orbital make-up of the electronic states", "method": {"name": "r²SCAN, with Löwdin's projections of the states", "program": "our DFT code", "known_error": "In our tests on 61 crystals, our DFT code and VASP agreed within 0.05 eV on a centre and 1 point on a share nine times in ten, but another choice of orbitals often changes a share by 10 to 60% of itself, and typically moves a centre by 0.1 eV, or by 0.3 for an early metal's d and 0.7 for a metal's p."}, "notes": ["Our DFT code projects the states on free atoms' orbitals, made orthogonal by Löwdin's method, and our own script averages over energy, so counts and shares are approximate.", "A shell's centre is the mean energy of the middle 80% of its filled states, over all its element's atoms, and its marks are the means around their 10% and 90% points. Its count includes its share of the bonds, so a formally empty shell has one too.", "What a shell has below the lowest energy that is counted, as in the 2s bands of N, O and F, is left out, so its count can be short.", "Energies are from the valence-band top, and states are counted down to −12 eV, or −17 for Tl 6s and Sb 5s. A shell may have gaps between its marks, so its centre is a mean and needn't be a level. Weight in a distant band can pull a mark far out, and the centre too.", "The shares of the highest filled and the lowest empty state are means over any states that are degenerate with them. Those within 0.3 eV can differ, since a flatter band nearby can outweigh that state.", "The rest of the states lies in shells that aren't named, such as most elements' outer s, or in no orbital, as between the atoms.", "These states are calculated without spin–orbit coupling, which would split Sb 5p and Tl 6p.", "The remaining notes are on the crystal's structure and ground state.", "A real form can lie above another if it is made at high pressure or temperature. DFT can also misrank two forms, as r²SCAN puts rutile above anatase, and hcp Co above bcc.", "Without spin–orbit coupling, the gap in r²SCAN of a halide of Tl or Pb is typically about 10% too narrow."], "caution": "The crystal's structure or ground state is in some doubt; see the notes after the results.", "structure": {"cell": {"a": 7.754, "c": 7.717}, "sites": [["Tl", "3a", 0, 0, 0], ["Sb", "3b", 0, 0, 0.5], ["F", "18h", 0.114, 0.886, 0.6451]], "relaxed_in": "r²SCAN", "starting_structure": "a calculated one from the Materials Project"}, "values": {"filled_shells": {"Tl 6s": {"electrons_per_atom": 2.0, "centre_eV": -0.81, "lower_mark_eV": -3.7, "upper_mark_eV": -0.1}, "Tl 6p": {"electrons_per_atom": 0.3, "centre_eV": -3.09, "lower_mark_eV": -4.9, "upper_mark_eV": -2.1}, "Sb 5s": {"electrons_per_atom": 0.6, "centre_eV": -7.93, "lower_mark_eV": -8.1, "upper_mark_eV": -7.7}, "Sb 5p": {"electrons_per_atom": 0.8, "centre_eV": -4.79, "lower_mark_eV": -5.0, "upper_mark_eV": -3.6}, "F 2p": {"electrons_per_atom": 5.6, "centre_eV": -2.72, "lower_mark_eV": -5.1, "upper_mark_eV": -1.6}}, "shares_within_0.3_eV_of_the_valence_band_top_percent": {"Tl 6s": 72, "F 2p": 25, "the rest": 1}, "shares_within_0.3_eV_of_the_conduction_band_bottom_percent": {"Sb 5s": 36, "F 2p": 29, "Tl 6p": 26, "Tl 6s": 1, "the rest": 8}, "shares_of_the_highest_filled_state_percent": {"Tl 6s": 72, "F 2p": 27, "the rest": 1}, "shares_of_the_lowest_empty_state_percent": {"Tl 6p": 33, "Sb 5s": 31, "F 2p": 26, "the rest": 9}}, "ground_state": {"method": "r²SCAN", "program": "our DFT code", "energy_above_hull_meV_per_atom": 6, "magnetic_order": "none"}, "notes_on_the_results": {"notes": ["The remaining notes are on the crystal's structure and ground state.", "The crystal lies 6 meV per atom above another structure of this formula, one built by analogy with a form of TlAsF₆, in space group R-3."]}, "run_times": {"this_property": ["Our DFT code, r²SCAN single point with density of states (8 atoms, 5×5×5 k-mesh, 11×11×11 k-mesh for the density of states): 6 s on 16 vCPUs (AMD EPYC)."]}}